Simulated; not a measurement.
{"formula": "MgHfNiPt", "space_group": "F-43m", "property": "orbital make-up of the electronic states", "method": {"name": "r²SCAN, with Löwdin's projections of the states", "program": "our DFT code", "known_error": "In our tests on 61 crystals, our DFT code and VASP agreed within 0.05 eV on a centre and 1 point on a share nine times in ten, but another choice of orbitals often changes a share by 10 to 60% of itself, and typically moves a centre by 0.1 eV, or by 0.3 for an early metal's d and 0.7 for a metal's p."}, "notes": ["Our DFT code projects the states on free atoms' orbitals, made orthogonal by Löwdin's method, and our own script averages over energy, so counts and shares are approximate.", "A shell's centre is the mean energy of the middle 80% of its filled states, over all its element's atoms, and its marks are the means around their 10% and 90% points. Its count includes its share of the bonds, so a formally empty shell has one too.", "Energies are from the Fermi level, and states are counted down to −12 eV, or −17 for Hf 5d. A shell may have gaps between its marks, so its centre is a mean and needn't be a level. Weight in a distant band can pull a mark far out, and the centre too.", "Densities of states are of both spins, and are converged to about 5%, except beside narrow peaks and in dips. Those at the Fermi level are averaged over about 0.1 eV, so beside a steep edge they take in its tail.", "The rest of the states lies in shells that aren't named, such as most elements' outer s, or in no orbital, as between the atoms. Most metals' empty p shells aren't projected on, so their neighbours' counts and shares take in part of that weight.", "These states are calculated without spin–orbit coupling, which would split Hf 5d and Pt 5d."], "caution": "The crystal's structure or ground state is in some doubt; see the notes after the results.", "values": {"filled_shells": {"Hf 5d": {"electrons_per_atom": 3.3, "centre_eV": -2.98, "lower_mark_eV": -5.3, "upper_mark_eV": -0.5}, "Ni 3d": {"electrons_per_atom": 8.9, "centre_eV": -1.95, "lower_mark_eV": -3.0, "upper_mark_eV": -1.0}, "Pt 5d": {"electrons_per_atom": 9.0, "centre_eV": -4.2, "lower_mark_eV": -5.2, "upper_mark_eV": -2.5}}, "states_at_the_fermi_level_per_eV_per_atom": 0.46, "mean_states_per_eV_per_atom_in_ranges_from_the_fermi_level": {"−1.5 to 0 eV": 0.61, "−0.3 to 0 eV": 0.55, "0 to 0.3 eV": 0.41, "0 to 1.5 eV": 0.43}, "shares_at_the_fermi_level_percent": {"Hf 5d": 35, "Ni 3d": 26, "Pt 5d": 13, "the rest": 27}, "states_at_the_fermi_level_per_eV_per_atom_of_its_element": {"Hf 5d": 0.63, "Ni 3d": 0.47, "Pt 5d": 0.23}}, "structure": {"cell": {"a": 6.338}, "sites": [["Mg", "4a", 0, 0, 0], ["Hf", "4b", 0.5, 0.5, 0.5], ["Ni", "4c", 0.25, 0.25, 0.25], ["Pt", "4d", 0.75, 0.75, 0.75]], "relaxed_in": "r²SCAN", "starting_structure": "a calculated one from the Alexandria database"}, "ground_state": {"method": "r²SCAN", "program": "our DFT code", "energy_above_hull_meV_per_atom": 64, "magnetic_order": "antiferromagnetic"}, "notes_on_the_results": {"notes": ["Within 1.5 eV of the Fermi level the density of states, per eV and atom and averaged over about 0.1 eV, is highest (1.09) at the lower end of that range. Within 1.5 eV of the Fermi level it is lowest (0.20) at +1.30 eV.", "The remaining notes are on the crystal's structure and ground state.", "Only some starts reach its moments, and DFT often gives such a metal moments that the real one lacks, so this one's may not be real."]}, "run_times": {"this_property": ["Our DFT code, r²SCAN single point with density of states (8 atoms, 9×9×9 k-mesh, 17×17×17 k-mesh for the density of states, spin-polarised): 93 s on 16 vCPUs (AMD EPYC)."]}}